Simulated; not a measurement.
{"formula": "Hf5Sn3", "space_group": "P6_3/mcm", "property": "relaxed structure and ground state", "method": {"name": "PBE", "program": "VASP 6.6.1", "in_general": "The crystal is relaxed with density functional theory in VASP, a plane-wave PAW code, using PBE, a GGA functional, with spin. DFT starts from a learned potential's guess (PET-MAD or PET-OMat) where that lies near the starting structure, and from the starting structure too where the guess goes far. A few collinear magnetic orders are tried wherever a moment survives, and the relaxation keeps the starting symmetry unless such an order lowers it. All this is at 0 K, for perfectly ordered crystals, without zero-point energy, spin–orbit coupling, a Hubbard U or long-range dispersion forces. VASP gives the energies, forces and stresses, and our own optimiser moves the atoms and the cell, with the stress corrected for the finite cutoff."}, "structure": {"cell": {"a": 8.445, "c": 5.727}, "sites": [["Hf", "4d", "1/3", "2/3", 0], ["Hf", "6g", 0.2443, 0, 0.25], ["Sn", "6g", 0.6071, 0, 0.25]], "relaxed_in": "PBE", "starting_structure": "a measured one from the Crystallography Open Database", "before_relaxation": {"space_group": "P6_3/mcm", "cell": {"a": 8.376, "c": 5.737}, "sites": [["Hf", "4d", "1/3", "2/3", 0], ["Hf", "6g", 0.24, 0, 0.25], ["Sn", "6g", 0.615, 0, 0.25]]}}, "values": {"volume_Å3_per_atom": 22.11, "density_g_per_cm3": 11.72, "formation_energy_eV_per_atom": -0.374, "band_gap_eV": 0.0, "magnetic_order": "none"}, "measured": ["Measured at an unlisted temperature: a = 8.376 Å and c = 5.737 Å (Monatshefte für Chemie 91, 1174, 1960; COD 1523285). The relaxed volume is 1.5% larger. In the measured cell, the relaxed fractional coordinates put every atom within 0.07 Å of its measured place."], "notes_on_the_results": {"notes": ["Relaxed Hf₅Sn₃: space group P6_3/mcm, 16 atoms in the primitive cell, 22.11 Å³ per atom, 11.72 g/cm³", "Neighbours: Hf1 has 8 Hf (2 at 2.86 and 6 at 3.56 Å) and 6 Sn at 2.97 Å. Hf2 has 5 Sn (2 at 2.90, 1 at 3.06 and 2 at 3.13 Å) and 10 Hf (4 at 3.53, 4 at 3.56 and 2 at 3.57 Å). Sn has 9 Hf at 2.90 to 3.13 Å and 2 Sn at 3.39 Å.", "Formation energy: −0.374 eV per atom, from hcp Hf (space group P6_3/mmc) and grey Sn (space group Fd-3m).", "Magnetism: no moments. No lower state came from starting with parallel spins.", "Band gap (PBE): none, so it is a metal. The density of states at the Fermi level, averaged over about 0.1 eV, is 0.52 per eV per atom."]}, "run_times": {"this_calculation": ["VASP, PBE single point, 4 runs (16 atoms): from 54 s (96 k-points, light settings) to 5.9 min (96 k-points, spin-polarised, light settings) on 32 vCPUs, summing to 15 min.", "The learned potential PET-OMat, finite-difference Hessian to precondition DFT's relaxation, 2 runs (16 atoms): 8 to 9 s each on 4 vCPUs.", "VASP, PBE relaxation, 2 runs (16 atoms, 2 steps): 2.2 min (96 k-points) and 6.4 min (175 k-points) on 32 vCPUs (Intel Xeon).", "VASP, PBE single point with band energies (16 atoms, 175 k-points, bands at 64 k-points): 15 min on 32 vCPUs (Intel Xeon).", "Together these used 21 vCPU-hours."]}}